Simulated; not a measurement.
{"formula": "SnSbO4", "space_group": "I4_1md", "property": "Mössbauer parameters", "of": {"nucleus": "121Sb"}, "method": {"name": "r²SCAN", "program": "dft", "known_error": "In our tests its isomer shifts missed 16 measured ones by 0.5 mm/s on average, and its quadrupole couplings missed 83 measured ones of various elements, three of them Sb's, by 10% in the median."}, "notes": ["The parameters are for atoms at rest. Velocities are for the γ ray of 37.13 keV. The coupling is eQVzz, for the ground level's tabulated quadrupole moment Q of −543 mb (Stone, IAEA, INDC(NDS)-0833, 2021).", "The isomer shift is against InSb, from the density at the nucleus by a straight line that is fitted to the measured shifts of 16 sites. In our tests that line put InSb itself at +0.47 mm/s, and not at zero. How well it ranks similar crystals hasn't been tested.", "Spin–orbit coupling is left out, which can move the gradients at and beside Sn and Sb. In our tests it moved some heavy elements' by next to nothing, and Bi's in Bi₂Se₃ by over half."], "caution": "The crystal's structure or ground state is in some doubt; see the notes after the results.", "values": {"sites": {"Sb": {"isomer_shift_mm_per_s": -2.0, "quadrupole_coupling_mm_per_s": -2.72, "Vzz_1e21_V_per_m2": 6.2, "asymmetry": 0.02, "Vzz_axis": "at right angles to c"}}}, "structure": {"cell": {"a": 6.863, "c": 6.545}, "sites": [["Sn", "4a", 0, 0, 0], ["Sb", "4a", 0, 0, 0.4996], ["O", "8b", 0, 0.1925, 0.2472], ["O", "8b", 0, 0.1949, 0.753]], "relaxed_in": "r²SCAN", "starting_structure": "a calculated one from the Alexandria database"}, "ground_state": {"method": "r²SCAN", "program": "dft", "energy_above_hull_meV_per_atom": 154, "magnetic_order": "none"}, "notes_on_the_results": {"notes": ["By Löwdin's projections, Sb's valence shell holds 1.42 s and 1.69 p electrons, of which the p orbital along the axis of Vzz holds 0.55 electrons, and the two across it 0.57 each on average. These counts move charge from anions to cations, so they compare only between sites with like neighbours, and to about 0.03 electron. In our tests an imbalance of under 0.2 electron followed the gradient poorly. In a few test crystals an s electron was worth about −19 mm/s of shift, and a p electron +1.", "The remaining notes are on the crystal's structure and ground state.", "By the formula's charges, its Sb has a partly filled s shell, so in the real crystal those ions may split into two valences and open a gap. In our tests BaBiO₃, SrBiO₃ and BiO₂ were metals with one Bi site, but had gaps in lower forms with two."]}, "run_times": {"this_property": ["r²SCAN single point with electric field gradients (12 atoms, 11×11×11 k-mesh): 7 s on 16 vCPUs (AMD EPYC).", "r²SCAN single point with electric field gradients (12 atoms, 576 k-points): 32 s on 4 vCPUs (Intel Xeon).", "r²SCAN single point (12 atoms, 576 k-points): 47 s on 4 vCPUs (Intel Xeon).", "Together these used 7.1 vCPU-minutes."]}}